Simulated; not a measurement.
{"formula": "La5Mg4Al", "space_group": "P4/mmm", "property": "electric field gradients and quadrupole couplings", "method": {"name": "r²SCAN", "program": "dft", "known_error": "In our tests on 74 crystals, none a known magnet or with a U, 83 quadrupole couplings lay typically 10% from the measured ones, but small ones can be far off, and in four salts with nearly degenerate d orbitals Fe's Mössbauer splittings were mostly 1.6 to 3 times too large."}, "notes": ["The gradients are for atoms at rest. Vzz is the tensor's principal value of largest size. A coupling is the size of eQVzz/h, for the isotope's tabulated quadrupole moment Q (Stone, IAEA, INDC(NDS)-0833, 2021). A site's number counts its element's sites in the structure's order.", "The gradients are those of the magnetic state, whose order, uneven filling of the orbitals or slight distortion can give a site a gradient or an asymmetry that the structure's symmetry forbids. Where it makes a site's atoms differ, the largest is given. An NQR line leaves out the hyperfine field of that order, which would split it."], "caution": "The crystal's structure or ground state is in some doubt; see the notes after the results.", "structure": {"cell": {"a": 3.915, "c": 20.087}, "sites": [["La", "1a", 0, 0, 0], ["La", "2g", 0, 0, 0.2039], ["La", "2g", 0, 0, 0.4101], ["Mg", "2h", 0.5, 0.5, 0.1016], ["Mg", "2h", 0.5, 0.5, 0.3047], ["Al", "1d", 0.5, 0.5, 0.5]], "relaxed_in": "r²SCAN", "starting_structure": "a calculated one from the Alexandria database"}, "values": {"sites": {"La1": {"Vzz_1e21_V_per_m2": -2.15, "asymmetry": 0.0, "isotope": "139La", "quadrupole_coupling_size_MHz": 10.7, "highest_NQR_line_MHz": 2.29}, "La2": {"Vzz_1e21_V_per_m2": -3.25, "asymmetry": 0.0, "isotope": "139La", "quadrupole_coupling_size_MHz": 16.2, "highest_NQR_line_MHz": 3.47}, "La3": {"Vzz_1e21_V_per_m2": 0.92, "asymmetry": 0.0, "isotope": "139La", "quadrupole_coupling_size_MHz": 4.57, "highest_NQR_line_MHz": 0.98}, "Mg1": {"Vzz_1e21_V_per_m2": -0.06, "asymmetry": 0.0, "isotope": "25Mg", "quadrupole_coupling_size_MHz": 0.28, "highest_NQR_line_MHz": 0.084}, "Mg2": {"Vzz_1e21_V_per_m2": 0.34, "asymmetry": 0.0, "isotope": "25Mg", "quadrupole_coupling_size_MHz": 1.62, "highest_NQR_line_MHz": 0.487}, "Al": {"Vzz_1e21_V_per_m2": -1.26, "asymmetry": 0.0, "Vzz_axis": "along c", "isotope": "27Al", "quadrupole_coupling_size_MHz": 4.45, "highest_NQR_line_MHz": 1.34}}}, "ground_state": {"method": "r²SCAN", "program": "dft", "energy_above_hull_meV_per_atom": 17, "magnetic_order": "ferromagnetic", "kind_of_order_is_decided_in_this_method": false}, "notes_on_the_results": {"notes": ["By Löwdin's projections, Al's p orbital along the axis of Vzz holds 0.87 electrons, and the two across it 0.67 each on average. These counts move charge from anions to cations, so they compare only between sites with like neighbours, and to about 0.03 electron. In our tests an imbalance of under 0.2 electron followed the gradient poorly.", "At La1, La2, La3, Mg1 and Mg2, a coarser mesh of k-points may change the gradient by up to a quarter, or by 0.04 × 10²¹ V/m² where it is small.", "The remaining notes are on the crystal's structure and ground state.", "The magnetic order is undecided, since a rougher run with opposed spins, which are slight within the atomic spheres, ended near or below parallel spins and wasn't followed up. DFT often gives a metal weak moments that the real one lacks, so this one's may not be real."]}, "run_times": {"this_property": ["r²SCAN single point with electric field gradients, 2 runs (10 atoms, spin-polarised): 33 s (676 k-points) and 65 s (1,350 k-points) on 16 vCPUs (AMD EPYC).", "r²SCAN single point (10 atoms, 324 k-points, spin-polarised): 33 s on 16 vCPUs (AMD EPYC).", "Together these used 35 vCPU-minutes."]}}